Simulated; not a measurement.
{"step": "cyclo[CH2CH2CH2CHCH]* → cyclo[CH2CH2CHCHCH]* + H*", "face": "RuAl(100)", "about": "Part of a network of reactions for the thermal atomic layer deposition of RuAl on itself. The slab was cut from the crystal at rev-vdW-DF2's lattice (a = 2.993 Å), and is 8.8 Å thick, with its lowest 57% of atoms held and Al outermost. In rev-vdW-DF2 it had the lowest surface energy of 8 endings of 5 low-index faces that aren't polar, each in its smallest cell, at chemical potentials midway between those of the film's equilibria with its two neighbouring solids. In rev-vdW-DF2's tests of this slab with Cl, CO and an adatom, a finer k-mesh than the energies' moved an energy of adsorption by up to 0.02 eV (0.9%), a wider cell (where the site was the same) by 0.02 eV (0.9%), and more held layers by 0.02 eV (1.2%), where the percentages are of those energies' mean size.", "method": "Plane-wave PAW DFT in our DFT code. rev-vdW-DF2 made the structures and vibrations, from starts that learned potentials proposed, and r²SCAN+rVV10, optB88-vdW and RPBE are single points on those structures. optB88-vdW is close kin to rev-vdW-DF2, so their agreement shows little, and RPBE has no dispersion, so it binds large fragments too weakly. A star marks what is adsorbed. Each fragment is alone in its cell on a clean face, where a film that grows is crowded and rough. Energies are electronic, with no zero-point energy unless they say so. The slab is Al48Ru36, with its lowest 48 atoms held, in a cell of 1.07 nm² by 27.5 Å, with a dipole correction. Its k-mesh is 2×2 shifted for structures and 3×3 for energies, which are extrapolated from a Gaussian smearing of 0.2 eV. Each energy had a search for lower electronic states. rev-vdW-DF2's also tested for a magnet, and the other methods have spin only where it found one. Wavenumbers are with the slab held still, so by the reduced mass the stretch of a bond to one of its atoms is too low, by up to about half where that atom is much the lighter. Reactants and products are each at their lowest found, and apart, from runs that aren't among those timed here. Free molecules and solids were relaxed in rev-vdW-DF2 too, in cells and meshes of their own, and each method has one cutoff for them and the slab. Atoms count as bonded within 1.22 times the sum of their covalent radii plus 0.1 Å, and hollows of different stacking aren't told apart.", "search": "The learned potential PET-MAD began 18 scans and 40 guesses with the bonds half made, and refined the lowest, which it also tried at 24 other places. Another learned potential climbed from 32 copies of the lowest tops. DFT tried 3 of the lowest paths, and a lower one may exist. Moves between sites and conformers are taken to be faster than the step. One calculator jumped between all these structures, which is the likely cause of any warning on its trajectory's energy.", "known_errors": ["Against 15 barriers of small molecules on Ru, Rh, Ir and NiAl, derived from measurements (three are those of functionals that match molecular beams, one of them RPBE), the mean absolute error was 0.41 eV (46% of the mean size) in rev-vdW-DF2, 0.50 (55%) in r²SCAN+rVV10, 0.35 (39%) in optB88-vdW and 0.16 (18%) in RPBE. On average rev-vdW-DF2 put the 7 from the gas 0.56 eV (77%) too low, the 5 splittings on the surface 0.29 eV (31%) too low and the 3 recombinations 0.28 eV (22%) too high. In rev-vdW-DF2, 29 differences between them of over 0.2 eV (0.87 on average) were 58% off, and 86% had the right sign. So rev-vdW-DF2 missed our pass mark (0.2 eV and 25%, with differences under 50% off and 85% right in sign). RPBE met it. Trends between faces are barely tested. No measured case had a halogen, a precursor or a large ligand, or was on Mo or a silicide.", "A random 162 steps were searched again on PET-MAD alone, about three times as hard and from another seed. In rev-vdW-DF2 its top was over 0.1 eV lower (about 14% of a typical barrier) in 24, and that much higher in 11. Only 10 of the lower ones were converged saddles that lead to the products, and those were at most 0.5 eV lower.", "As a test of the program alone, VASP made r²SCAN+rVV10 single points on the same structures for 1099 steps of smaller fragments without spin. Its barriers differed from our DFT code's by a mean 0.004 eV (0.6% of their mean size), and by at most 0.03."], "outcome": "The top is a saddle that was converged on DFT's forces, with a negative curvature along its mode. DFT relaxations from its two sides gave the structures before and after it. Those could stop at 0.05 eV/Å, so either may be a shelf and no true minimum.", "top_above_the_reactants_eV": {"rev-vdW-DF2": 0.9, "r²SCAN+rVV10": 0.97, "optB88-vdW": 0.9, "RPBE": 0.96, "range": "0.07 eV, 8% of their mean size (0.07 eV without RPBE)"}, "top_above_the_free_molecule_eV": {"rev-vdW-DF2": -0.15, "r²SCAN+rVV10": 0.08, "optB88-vdW": -0.24, "RPBE": 0.75, "range": "0.99 eV, 325% of their mean size (0.32 eV without RPBE)", "signs": "differ"}, "reaction_energy_eV": {"rev-vdW-DF2": 0.23, "r²SCAN+rVV10": 0.28, "optB88-vdW": 0.22, "RPBE": 0.28, "range": "0.06 eV, 24% of their mean size (0.06 eV without RPBE)", "signs": "agree"}, "rates": {"about": "By transition-state theory, at kT/h over the highest in free energy of the top and the two sides, with no tunnelling, diffusion or count of equivalent paths. Where two fragments meet, a constant is per site, and is to be multiplied by both coverages. The adsorbate's atoms vibrate harmonically on a rigid slab, with imaginary modes and those under 50 cm⁻¹ raised to that, which understates the entropy of what is loosely bound.", "°C": [200, 300, 400], "forward": {"rev-vdW-DF2_zero_point_change_to_the_top_eV": -0.15, "rev-vdW-DF2_prefactor_over_the_top_at_300_°C_per_s": "6.9e+12", "log10_rate_constant_per_s": {"rev-vdW-DF2": [4.8, 6.2, 7.3], "r²SCAN+rVV10": [4.0, 5.6, 6.7], "optB88-vdW": [4.8, 6.2, 7.3], "RPBE": [4.1, 5.7, 6.8], "range": [0.8, 0.6, 0.6], "range_without_RPBE": [0.8, 0.6, 0.6]}}, "backward": {"rev-vdW-DF2_zero_point_change_to_the_top_eV": -0.03, "rev-vdW-DF2_prefactor_over_the_top_at_300_°C_per_s": "2.8e+12", "log10_rate_constant_per_s": {"rev-vdW-DF2": [5.6, 6.8, 7.7], "r²SCAN+rVV10": [5.4, 6.6, 7.5], "optB88-vdW": [5.5, 6.7, 7.6], "RPBE": [5.5, 6.7, 7.6], "range": [0.2, 0.2, 0.2], "range_without_RPBE": [0.2, 0.2, 0.2]}}, "from_the_gas": {"about": "Of an ideal gas that is trapped at every collision, and then either leaves or takes this step, on 15 sites a nm².", "collisions_per_site_and_s_at_10_Pa": [9800.0, 8900.0, 8200.0], "log10_chance_per_collision": {"rev-vdW-DF2": [-2.2, -2.6, -2.9], "r²SCAN+rVV10": [-4.6, -4.6, -4.6], "optB88-vdW": [-1.2, -1.8, -2.2], "RPBE": [-11.7, -10.5, -9.6], "range": [10.5, 8.7, 7.4], "range_without_RPBE": [3.4, 2.8, 2.4]}}}, "in_rev-vdW-DF2": {"apart": {"cyclo[CH2CH2CH2CHCH]*": "C to 1 Al (×2)", "cyclo[CH2CH2CHCHCH]*": "C to 1 Al (×2)", "H*": "H to 1 Al"}, "along_the_path": {"before": {"eV_against_the_top_on_the_structures_mesh": -0.89, "parting_C5–H6_Å": 1.13, "bonded": "C to 1 Al (×2)"}, "top": {"eV_against_the_top_on_the_structures_mesh": 0.0, "parting_C5–H6_Å": 1.84, "bonded": "C to 1 Al (×2); H to 1 Al"}, "after": {"eV_against_the_top_on_the_structures_mesh": -0.32, "parting_C5–H6_Å": 3.3, "bonded": "C to 1 Al; H to 1 Al"}}, "at_the_top": {"bonds_to_the_slab_Å": {"C1–Al(s)": [2.05], "C3–Al(s)": [2.26], "H6–Al(s)": [1.68]}, "own_bonds_Å": {"C1–C3": 1.54, "C3–C5": 1.39, "C5–C8": 1.51, "C1–C11": 1.54, "C8–C11": 1.54}, "bader_charge_e": -1.59, "bader_charges_e": {"C1": -0.56, "C3": -0.38, "C5": -0.02, "C8": 0.05, "C11": 0.04}, "work_function_eV": {"clean": 3.36, "with_it": 3.41}, "largest_move_of_a_slab_atom_Å": 0.26, "wavenumbers_cm-1": "498i 86 111 169 194 217 302 398 509 600 647 732 783 806 857 884 902 922 952 995 998 1057 1102 1168 1201 1227 1250 1285 1379 1386 1414 1520 2660 2883 2889 2958 2984 2985 3082", "structure_Å": "C1 0.00 0.00 2.21; H2 0.48 -0.80 2.81; C3 0.86 1.27 2.26; H4 1.96 1.22 2.30; C5 0.22 2.29 2.96; H6 -0.80 3.33 1.84; H7 0.72 3.20 3.29; C8 -0.99 1.74 3.68; H9 -1.83 2.43 3.77; H10 -0.67 1.48 4.71; C11 -1.31 0.45 2.89; H12 -2.09 0.72 2.13; H13 -1.78 -0.34 3.50; Al(s) -0.21 -0.57 0.25; Al(s) 1.37 1.85 0.13; Al(s) -1.06 3.51 0.20"}}, "notes": ["No barrier was sought between the gas and its adsorbed state."], "run_times": ["a search for a fragment's poses with the learned potential PET-MAD (97 atoms): 623 s on 16 vCPUs (AMD EPYC).", "a search for a step's saddles with the learned potential PET-MAD (97 atoms): 753 s on 16 vCPUs (AMD EPYC).", "rev-vdW-DF2 search for a saddle and its ends in our DFT code, with the learned potential PET-MAD choosing the steps (97 atoms): 753 s on 16 vCPUs (AMD EPYC).", "rev-vdW-DF2 relaxation of a slab in our DFT code (84 atoms): 28 s on 16 vCPUs (AMD EPYC).", "rev-vdW-DF2 single point on a slab in our DFT code, with a search for lower electronic states, 3 runs (84 to 97 atoms): 16 to 328 s each on 16 vCPUs (AMD EPYC).", "r²SCAN+rVV10 single point on a slab in our DFT code, with a search for lower electronic states, 2 runs (84 to 97 atoms): 105 to 168 s each on 16 vCPUs (AMD EPYC).", "optB88-vdW single point on a slab in our DFT code, with a search for lower electronic states, 2 runs (84 to 97 atoms): 30 to 81 s each on 16 vCPUs (AMD EPYC).", "RPBE single point on a slab in our DFT code, with a search for lower electronic states, 2 runs (84 to 97 atoms): 25 to 41 s each on 16 vCPUs (AMD EPYC).", "searches for saddles and their ends with a learned potential, and not DFT (97 atoms): 18 s on one shared H100.", "rev-vdW-DF2 force constants of an adsorbate by finite differences in our DFT code, 3 runs (97 atoms): 409 to 588 s each on 16 vCPUs (AMD EPYC)."]}